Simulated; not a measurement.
{"formula": "Cr2GeO4F2", "space_group": "Pnma", "property": "band gap and magnetic moments under pressure", "method": {"name": "r²SCAN+U (U = 1 eV on Cr), from cells of slightly less and more volume with the shape and atoms relaxed, at 0 K", "program": "dft", "known_error": "In our tests of r²SCAN on nine mostly stiff crystals without moments, the gap's dE/d ln V was on average 1.0 eV from the measured one and its dE/dP 7 meV per GPa, though a soft crystal's error per GPa can be many times that, and those tests say nothing of a magnet's slopes."}, "notes": ["The remaining notes are on the crystal's structure and ground state.", "In our tests on oxides, the gap in r²SCAN with a U missed measured ones by 0.5 eV on average, and was about as often too wide as too narrow.", "r²SCAN+U can choose the wrong magnetic order, or give one to a crystal that really has none."], "structure": {"cell": {"a": 9.257, "b": 8.767, "c": 4.871}, "sites": [["Cr", "8d", 0.1304, 0.0828, 0.0928], ["Ge", "4c", 0.4404, 0.25, 0.9013], ["O", "4c", 0.0265, 0.25, 0.2768], ["O", "4c", 0.2512, 0.25, 0.9467], ["O", "8d", 0.0057, 0.586, 0.2197], ["F", "8d", 0.2467, 0.5667, 0.9086]], "relaxed_in": "r²SCAN+U (U = 1 eV on Cr)", "starting_structure": "a guess, made by putting other elements into another crystal's structure, and relaxing or resizing it with learned potentials"}, "values": {"gap_slope_with_pressure_meV_per_GPa": 21.5, "gap_slope_with_log_volume_eV": -2.62, "least_direct_gap_slope_with_log_volume_eV": -2.79, "log_moment_slope_with_log_volume": 0.09, "hydrostatic_bulk_modulus_GPa": 122}, "ground_state": {"method": "r²SCAN+U", "program": "dft", "energy_above_hull_meV_per_atom": 0, "band_gap_eV": 3.45, "magnetic_order": "antiferromagnetic"}, "notes_on_the_results": {"notes": ["With 2% less and more volume (steps of 0.02 in ln V), and the shape and atoms relaxed, in the same magnetic order, the pressure changes by +2.51 and −2.37 GPa, which is a bulk modulus of 122 GPa. Each 1% of volume changes a by 0.25%, b by 0.36% and c by 0.39%.", "The r²SCAN+U gap changes by +52 meV when squeezed and by −53 meV when stretched, so dE/d ln V is −2.62 eV and dE/dP is 21.5 meV per GPa.", "The least direct gap changes by +52 meV when squeezed and by −59 meV when stretched, so its dE/d ln V is −2.79 eV and its dE/dP is 22.9 meV per GPa.", "The integral of the spin density's size, which is 0.67 μB per atom, changes by −0.17% when squeezed and by +0.17% when stretched, so d ln m/d ln V is 0.09."]}, "run_times": {"this_property": ["r²SCAN+U relaxation in a fixed cell, 6 runs (36 atoms, 108 k-points, spin-polarised): from 47 s (2 steps) to 3.7 min (4 steps) on 16 vCPUs, summing to 13 min.", "r²SCAN+U single point with band energies, 3 runs (36 atoms, 108 k-points, bands at 49 k-points, spin-polarised): 50 s to 3.5 min each on 16 vCPUs, summing to 6.1 min.", "Together these used 5.2 vCPU-hours."]}}